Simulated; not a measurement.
{"formula": "HgIn2Se4", "space_group": "I-4", "property": "second-order optical susceptibility", "method": {"name": "r²SCAN perturbation theory to third order, for the electrons at low frequency with the ions held, on the structure from r²SCAN+rVV10", "program": "The DFT code, with our own scripts for the figures over directions", "known_error": "In our tests on CdTe, ZnGeP₂, GaAs and ZnO, whose gaps in r²SCAN are under 1.5 eV, the largest entries were 1.2, 1.2, 1.35 and 3.2 times those measured with infrared light (ZnO's by Zu et al., arXiv:2304.14532), and a smaller entry was far rougher."}, "notes": ["The response has local fields but no excitons, and keeps r²SCAN's own gap, which is about 1.0 eV on its k-mesh, though a mesh can miss the band edges.", "d is half of χ⁽²⁾, in Voigt's notation with x, y and z along a, b and c. Symmetry, and Kleinman's at low frequency, gives the entries that aren't listed, and all change sign in the inverted crystal.", "A powder's d is Kurtz and Perry's root mean square over orientations, which ignores phase matching. The largest d is a size, without its sign.", "The tests that give the known error had no compound of Hg.", "The values leave out spin–orbit coupling.", "The remaining notes are on the crystal's structure and ground state.", "Without spin–orbit coupling, a narrow gap in r²SCAN+rVV10 of a compound of Sb, Te, Hg or Tl can be too wide as well as too narrow.", "With spin–orbit coupling a gap in r²SCAN+rVV10 is usually too narrow, so it needn't be nearer the real one than the gap without."], "values": {"powder_d_pm_per_V": 54.0, "largest_d_with_pump_and_harmonic_polarised_alike_pm_per_V": 73.8, "light_polarised_for_that_d": "at θ = 55° from z and φ = −41° from x", "d_pm_per_V": {"d14": 63.3, "d31": -8.74}, "refractive_indices_for_light_polarised": {"across c": 2.787, "along c": 2.751}, "miller_ratio_pm_per_V": 0.179}, "structure": {"cell": {"a": 5.877, "c": 11.575}, "sites": [["Hg", "2a", 0, 0, 0], ["In", "2b", 0, 0, 0.5], ["In", "2c", 0, 0.5, 0.25], ["Se", "8g", 0.2217, 0.2674, 0.639]], "relaxed_in": "r²SCAN+rVV10", "starting_structure": "a measured one from the Crystallography Open Database"}, "ground_state": {"method": "r²SCAN+rVV10", "program": "dft", "energy_above_hull_meV_per_atom": 0, "magnetic_order": "none"}, "notes_on_the_results": {"notes": ["Miller's ratio is the powder's d over the cube of the mean linear susceptibility. The run bounds its own numerical error at 0.03 pm/V in an entry of d."]}, "run_times": {"this_property": ["r²SCAN DFPT Raman tensors and χ⁽²⁾ with their ground state (7 atoms, 4×4×4 k-mesh, 9×9×9 k-mesh for the density and further k-points of its own for the field's response): 5.8 min on 16 vCPUs (AMD EPYC)."]}}